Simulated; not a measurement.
{"formula": "Sc3N2S", "space_group": "P-3m1", "property": "orbital make-up of the electronic states", "method": {"name": "r²SCAN, with Löwdin's projections of the states", "program": "our DFT code", "known_error": "In our tests on 61 crystals, our DFT code and VASP agreed within 0.05 eV on a centre and 1 point on a share nine times in ten, but another choice of orbitals often changes a share by 10 to 60% of itself, and typically moves a centre by 0.1 eV, or by 0.3 for an early metal's d and 0.7 for a metal's p."}, "notes": ["Our DFT code projects the states on free atoms' orbitals, made orthogonal by Löwdin's method, and our own script averages over energy, so counts and shares are approximate.", "A shell's centre is the mean energy of the middle 80% of its filled states, over all its element's atoms, and its marks are the means around their 10% and 90% points. Its count includes its share of the bonds, so a formally empty shell has one too.", "What a shell has below the lowest energy that is counted, as in the 2s bands of N, O and F, is left out, so its count can be short.", "Energies are from the Fermi level, and states are counted down to −12 eV. A shell may have gaps between its marks, so its centre is a mean and needn't be a level. Weight in a distant band can pull a mark far out, and the centre too.", "Densities of states are of both spins, and are converged to about 5%, except beside narrow peaks and in dips. Those at the Fermi level are averaged over about 0.1 eV, so beside a steep edge they take in its tail.", "The rest of the states lies in shells that aren't named, such as most elements' outer s, or in no orbital, as between the atoms. Most metals' empty p shells aren't projected on, so their neighbours' counts and shares take in part of that weight.", "The d shell of Sc is wide enough to take in part of the neighbours' states, so its weight in the filled states and at the Fermi level can be too high."], "structure": {"cell": {"a": 3.306, "c": 8.426}, "sites": [["Sc", "1a", 0, 0, 0], ["Sc", "2d", "1/3", "2/3", 0.2905], ["N", "2d", "1/3", "2/3", 0.8427], ["S", "1b", 0, 0, 0.5]], "relaxed_in": "r²SCAN", "starting_structure": "a calculated one from the Open Quantum Materials Database"}, "values": {"filled_shells": {"Sc 3d": {"electrons_per_atom": 1.5, "centre_eV": -3.85, "lower_mark_eV": -5.9, "upper_mark_eV": -0.5}, "N 2p": {"electrons_per_atom": 4.3, "centre_eV": -4.24, "lower_mark_eV": -5.6, "upper_mark_eV": -3.4}, "S 3p": {"electrons_per_atom": 4.8, "centre_eV": -5.01, "lower_mark_eV": -6.7, "upper_mark_eV": -3.0}}, "states_at_the_fermi_level_per_eV_per_atom": 0.2, "mean_states_per_eV_per_atom_in_ranges_from_the_fermi_level": {"−1.5 to 0 eV": 0.11, "−0.3 to 0 eV": 0.19, "0 to 0.3 eV": 0.23, "0 to 1.5 eV": 0.4}, "shares_at_the_fermi_level_percent": {"Sc 3d": 89, "N 2p": 5, "S 3p": 3, "the rest": 3}, "states_at_the_fermi_level_per_eV_per_atom_of_its_element": {"Sc 3d": 0.35, "N 2p": 0.028, "S 3p": 0.039}}, "ground_state": {"method": "r²SCAN", "program": "our DFT code", "energy_above_hull_meV_per_atom": 29, "magnetic_order": "none"}, "notes_on_the_results": {"notes": ["Within 1.5 eV of the Fermi level the density of states, per eV and atom and averaged over about 0.1 eV, is highest (0.84) at the upper end of that range. Unaveraged, it is under 0.002, as in a gap or a very light band, from about −1.83 to −1.33 eV.", "The remaining notes are on the crystal's structure and ground state.", "Another structure of this formula, one from OQMD in space group P6_3/mmc, lies 8 meV per atom below the crystal."]}, "run_times": {"this_property": ["Our DFT code, r²SCAN single point with density of states (6 atoms, 720 k-points, 4,232-point k-mesh for the density of states): 4 s on 16 vCPUs (AMD EPYC)."]}}